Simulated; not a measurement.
{"material": "amorphous SiO₂/largely crystalline HfO₂ with an oxide layer of 75% Ba and 25% W", "family": "dipole layers between amorphous silica and largely crystalline hafnia", "design": {"dopant": "W", "codopant": "Ba", "share": 75}, "added_cations_1e14_per_cm2": {"Ba": 5.44, "W": 1.81}, "method": "Learned potentials made this structure. NEP89 quenched the two films, and PET-MAD relaxed them, and then, with every mass set to 25 u, melted the middle of the stack at 5000 K, held it at 3200 K for 4.5 ps, cooled it to 1400 K in 9 ps and then to 100 K, and relaxed it. r²SCAN at 500 eV (PAW, Γ point, dipole correction) then relaxed it for up to 12 steps, towards 0.12 eV/Å. Atoms tagged 0 stayed where the potentials put them, and those tagged 2 moved as one body. The undoped stacks' and crystalline oxides' values were calculated beforehand in the DFT code, with the same PAW files. A threshold shift is the vacuum step of a blank, which is the same stack with a layer of HfO₂, less this stack's.", "check_against_measurements": "This method missed its check: for six elements, differences between mean shifts were 0.32 V off, where 0.25 was allowed and predicting no change gives 0.44. That supports a large change's direction, and not its size. The other quantities are unchecked. No measured shift was compared for Ba. No measured shift was compared for W.", "limits": "There is no silicon channel, gate metal or fixed charge, and the layer was put at the interface by hand. The potentials have no explicit long-range electrostatics. PET-MAD's energies favour large dipoles more than r²SCAN's do, so it probably exaggerates differences between layers. The slab's free faces can set its gap. The melt's height is fixed by an assumed volume for each oxide, which the added thickness mostly repeats.", "note": "This is one small glass. Its step scatters from glass to glass by 0.6 to 1.2 V, depending on the layer, so only the mean of many is a prediction. A state's shares are as the DFT code divides it among the atoms, and another division would give other shares.", "zero_of_the_shifts": "The blank only adds HfO₂ to HfO₂, which should shift nothing, yet its vacuum step lies 0.26 ± 0.05 V from that of the stack with no layer, for an unknown cause. So the zero of these shifts is unsure by about that much, and those from the blank were mostly more negative than the measured ones.", "threshold_shift_of_all_cells_V": {"mean": -1.109, "standard_error": 0.077, "cells": 126, "mean_from_the_stack_with_no_layer": -0.844}, "r2SCAN": {"vacuum_step_hafnia_less_silica_eV": -1.613, "slab_gap_eV": 3.152, "highest_filled_state_shares": {"O": 0.95, "Si": 0.04, "Hf": 0.0, "W": 0.0, "Ba": 0.01}, "lowest_empty_state_shares": {"O": 0.43, "Si": 0.0, "Hf": 0.07, "W": 0.47, "Ba": 0.03}, "threshold_shift_V": -0.242, "largest_force_left_eV_per_angstrom": 0.299, "dopants": {"Ba": {"effective_coordination_number": 4.87, "oxygen_bond_angstrom": 2.643, "share_of_its_oxygens_on_Si": 0.48, "share_of_its_oxygens_on_Hf": 0.36}, "W": {"effective_coordination_number": 4.04, "oxygen_bond_angstrom": 1.795, "share_of_its_oxygens_on_Si": 0.0, "share_of_its_oxygens_on_Hf": 0.38}}, "Si_O_Si_bridges": 44, "oxygens_on_one_Si": 8, "O_O_bonds": 0}, "structure_from_the_learned_potentials": {"cell_angstrom": [10.5, 10.5, 30.0], "elements": "O O O O O O O O O O Si O O Si O Si O Si Si Si O O Si O Si Si O O O O O O O O O Si Si Si Si O O O O Si Si Si Si O O O O O O Si O Si Si Si O Si Si O O O Si O O O O O O O Hf O O Hf O O O Hf Hf O Hf O Hf Hf Hf Hf O Hf O O Hf O O O Hf Hf Hf O O O O O O O O O O O O Hf Hf O Hf Hf O O O Hf O O Hf O O O O O Hf O O O O O O Hf O O Hf O O O O Hf O O W Ba Ba O O Ba Ba O O O O O Ba O Ba W O O", "tags": "00000010100110011001011100111000000101111111001101010010101110101011111111121122221111221121212211222221111222121122121111112121212212212211222211111111111111111111", "positions_angstrom": [[5.554, 1.892, 6.178], [6.562, 4.452, 5.67], [10.26, 9.547, 7.615], [0.335, 1.472, 8.734], [4.855, 10.169, 7.542], [3.696, 0.195, 5.202], [9.54, 4.408, 11.487], [0.95, 10.071, 5.288], [1.119, 9.031, 12.768], [6.982, 8.707, 7.643], [5.445, 3.518, 6.472], [3.75, 7.788, 13.874], [4.875, 1.027, 11.359], [2.313, 3.588, 6.106], [0.058, 5.784, 7.881], [3.624, 6.978, 9.557], [2.669, 5.476, 12.224], [0.138, 5.9, 6.266], [1.889, 1.726, 8.338], [4.399, 7.79, 12.431], [4.656, 7.613, 8.447], [2.111, 7.034, 8.958], [8.445, 5.841, 15.821], [7.898, 3.68, 9.59], [2.177, 0.62, 5.662], [10.296, 10.442, 8.944], [6.968, 4.35, 12.042], [2.216, 0.78, 11.825], [8.188, 2.132, 11.644], [8.821, 9.131, 5.585], [3.919, 3.954, 6.014], [5.776, 3.847, 8.062], [0.394, 7.495, 5.916], [2.238, 0.575, 7.27], [6.264, 9.827, 5.402], [5.793, 10.175, 11.337], [7.304, 8.705, 6.03], [3.359, 1.592, 11.017], [0.888, 5.994, 9.252], [10.214, 6.456, 12.981], [8.826, 0.228, 9.626], [6.369, 5.767, 9.965], [3.701, 7.822, 10.955], [2.832, 4.656, 10.909], [7.601, 5.665, 6.112], [6.919, 4.729, 8.866], [8.647, 0.66, 11.176], [5.273, 9.166, 12.44], [7.612, 5.646, 7.734], [3.889, 5.41, 9.886], [9.173, 5.46, 5.665], [10.009, 0.401, 11.99], [2.057, 3.175, 7.653], [10.387, 9.056, 6.072], [0.772, 9.784, 10.086], [5.102, 0.3, 6.058], [6.679, 5.907, 11.536], [5.566, 8.991, 8.408], [1.467, 4.634, 9.958], [1.007, 10.161, 11.694], [8.19, 3.634, 11.17], [7.103, 7.134, 5.575], [5.547, 6.572, 12.428], [1.957, 2.213, 5.239], [9.645, 6.034, 11.605], [1.336, 4.87, 5.756], [5.832, 9.532, 9.878], [8.097, 6.676, 11.598], [3.393, 3.168, 11.325], [10.323, 6.652, 10.279], [3.004, 1.469, 9.458], [7.366, 10.35, 11.758], [4.605, 2.782, 19.384], [4.991, 3.498, 17.473], [8.165, 4.48, 20.414], [1.246, 7.175, 23.266], [6.881, 9.696, 14.755], [4.916, 4.421, 20.497], [8.245, 5.809, 24.742], [9.996, 4.51, 24.371], [4.748, 1.926, 23.269], [4.748, 5.806, 24.738], [9.949, 5.404, 20.702], [8.238, 1.236, 21.086], [1.273, 2.934, 19.466], [8.221, 7.924, 19.004], [6.494, 9.758, 24.368], [6.498, 4.513, 24.369], [8.603, 6.45, 17.396], [6.381, 0.405, 20.659], [6.494, 8.286, 22.976], [1.236, 1.717, 21.146], [1.245, 1.924, 23.27], [1.324, 6.9, 21.147], [1.244, 8.615, 24.791], [8.244, 0.556, 24.745], [4.716, 8.253, 19.261], [10.05, 0.44, 20.601], [9.994, 9.76, 24.369], [2.997, 3.035, 22.985], [9.996, 3.036, 22.983], [8.243, 8.615, 24.788], [4.749, 3.366, 24.795], [4.683, 8.752, 17.392], [10.084, 6.817, 19.309], [4.746, 6.888, 21.155], [2.924, 4.138, 18.848], [4.742, 0.556, 24.741], [9.996, 8.285, 22.979], [2.996, 8.287, 22.979], [0.994, 7.886, 17.452], [8.245, 7.174, 23.264], [3.048, 5.594, 20.634], [6.847, 9.19, 19.808], [4.745, 7.174, 23.264], [2.997, 4.51, 24.371], [1.205, 9.686, 21.018], [1.246, 5.805, 24.739], [1.274, 4.37, 20.909], [6.537, 5.704, 20.697], [9.565, 10.241, 15.458], [2.924, 1.638, 19.144], [1.192, 8.236, 19.556], [10.486, 4.385, 18.708], [8.246, 3.367, 24.795], [4.624, 9.699, 20.724], [9.993, 5.757, 22.783], [6.221, 1.644, 19.101], [8.246, 1.923, 23.271], [4.656, 1.691, 21.168], [1.245, 3.364, 24.798], [2.988, 0.508, 22.784], [6.346, 6.789, 19.011], [2.996, 5.759, 22.785], [9.991, 0.507, 22.786], [2.914, 0.252, 20.675], [4.745, 8.614, 24.792], [6.493, 0.508, 22.785], [0.234, 6.027, 17.456], [2.729, 9.483, 19.043], [1.243, 0.555, 24.743], [6.497, 5.758, 22.781], [6.498, 3.037, 22.982], [2.994, 9.761, 24.369], [10.297, 1.635, 19.002], [7.937, 7.001, 14.878], [7.909, 10.301, 16.038], [1.747, 6.333, 14.21], [8.17, 3.14, 18.085], [2.594, 2.438, 16.323], [7.778, 9.135, 17.398], [9.04, 8.643, 13.319], [5.566, 7.213, 15.618], [8.232, 6.976, 21.069], [4.108, 4.585, 15.234], [9.728, 9.29, 19.488], [2.02, 5.258, 16.74], [7.415, 1.517, 16.228], [2.496, 9.87, 16.553], [3.028, 6.957, 19.214], [6.157, 3.052, 14.42], [3.334, 3.97, 16.723], [7.439, 4.582, 15.838], [10.02, 5.401, 15.691]]}, "structure_after_r2SCAN": {"cell_angstrom": [10.5, 10.5, 30.0], "elements": "O O O O O O O O O O Si O O Si O Si O Si Si Si O O Si O Si Si O O O O O O O O O Si Si Si Si O O O O Si Si Si Si O O O O O O Si O Si Si Si O Si Si O O O Si O O O O O O O Hf O O Hf O O O Hf Hf O Hf O Hf Hf Hf Hf O Hf O O Hf O O O Hf Hf Hf O O O O O O O O O O O O Hf Hf O Hf Hf O O O Hf O O Hf O O O O O Hf O O O O O O Hf O O Hf O O O O Hf O O W Ba Ba O O Ba Ba O O O O O Ba O Ba W O O", "tags": "00000010100110011001011100111000000101111111001101010010101110101011111111121122221111221121212211222221111222121122121111112121212212212211222211111111111111111111", "positions_angstrom": [[5.554, 1.892, 6.178], [6.562, 4.452, 5.67], [10.26, 9.547, 7.615], [0.335, 1.472, 8.734], [4.855, 10.169, 7.542], [3.696, 0.195, 5.202], [9.542, 4.637, 11.54], [0.95, 10.071, 5.288], [1.037, 8.966, 12.788], [6.982, 8.707, 7.643], [5.445, 3.518, 6.472], [3.736, 7.875, 13.838], [4.764, 0.976, 11.374], [2.313, 3.588, 6.106], [0.058, 5.784, 7.881], [3.616, 6.996, 9.589], [2.473, 5.427, 12.385], [0.138, 5.9, 6.266], [1.889, 1.726, 8.338], [4.453, 7.813, 12.441], [4.656, 7.613, 8.447], [2.106, 7.059, 8.983], [8.134, 6.955, 16.453], [7.912, 3.745, 9.646], [2.177, 0.62, 5.662], [10.296, 10.442, 8.944], [7.028, 4.445, 12.082], [2.132, 0.736, 11.838], [8.458, 2.244, 11.636], [8.821, 9.131, 5.585], [3.919, 3.954, 6.014], [5.776, 3.847, 8.062], [0.394, 7.495, 5.916], [2.238, 0.575, 7.27], [6.264, 9.827, 5.402], [5.782, 10.211, 11.336], [7.304, 8.705, 6.03], [3.269, 1.584, 11.051], [0.851, 6.05, 9.279], [9.911, 6.701, 13.098], [8.829, 0.251, 9.628], [6.298, 5.754, 9.942], [3.739, 7.877, 10.974], [2.711, 4.678, 11.028], [7.601, 5.665, 6.112], [6.919, 4.729, 8.866], [8.66, 0.726, 11.166], [5.433, 9.126, 12.459], [7.612, 5.646, 7.734], [3.817, 5.448, 10.054], [9.173, 5.46, 5.665], [9.952, 0.297, 12.023], [2.057, 3.175, 7.653], [10.387, 9.056, 6.072], [0.75, 9.761, 10.088], [5.102, 0.3, 6.058], [6.652, 5.956, 11.489], [5.566, 8.991, 8.408], [1.402, 4.691, 10.0], [0.947, 10.091, 11.704], [8.272, 3.744, 11.22], [7.103, 7.134, 5.575], [5.499, 6.506, 12.448], [1.957, 2.213, 5.239], [9.548, 6.273, 11.643], [1.336, 4.87, 5.756], [5.846, 9.543, 9.882], [7.985, 6.861, 11.517], [3.25, 3.159, 11.382], [10.329, 6.783, 10.321], [2.974, 1.472, 9.479], [7.32, 10.545, 11.763], [4.227, 3.95, 20.091], [4.676, 4.776, 18.239], [7.782, 5.631, 20.991], [0.846, 8.296, 23.952], [6.462, 10.656, 15.207], [4.539, 5.566, 21.228], [7.846, 6.93, 25.428], [9.596, 5.631, 25.057], [4.348, 3.047, 23.955], [4.348, 6.928, 25.424], [9.53, 6.58, 21.352], [7.851, 2.376, 21.753], [0.89, 4.116, 20.087], [7.834, 9.104, 19.544], [6.094, 10.88, 25.054], [6.099, 5.634, 25.055], [8.256, 7.662, 17.959], [5.998, 1.538, 21.314], [6.095, 9.407, 23.662], [0.852, 2.884, 21.816], [0.845, 3.045, 23.956], [0.889, 8.032, 21.841], [0.845, 9.736, 25.477], [7.844, 1.678, 25.431], [4.324, 9.397, 19.928], [9.677, 1.594, 21.293], [9.594, 10.882, 25.055], [2.597, 4.157, 23.67], [9.596, 4.157, 23.669], [7.843, 9.737, 25.474], [4.35, 4.487, 25.481], [4.245, 9.882, 18.047], [9.698, 7.947, 19.916], [4.361, 8.037, 21.825], [2.563, 5.307, 19.567], [4.343, 1.678, 25.427], [9.596, 9.407, 23.665], [2.596, 9.408, 23.665], [0.63, 9.15, 18.192], [7.846, 8.295, 23.95], [2.66, 6.723, 21.314], [6.458, 10.389, 20.318], [4.345, 8.296, 23.95], [2.597, 5.631, 25.057], [0.814, 10.85, 21.725], [0.847, 6.926, 25.425], [0.828, 5.521, 21.545], [6.17, 6.862, 21.36], [9.252, 10.962, 15.583], [2.557, 2.773, 19.806], [0.77, 9.383, 20.292], [10.188, 5.536, 19.184], [7.847, 4.488, 25.481], [4.268, 10.843, 21.413], [9.593, 6.878, 23.469], [5.802, 2.774, 19.76], [7.846, 3.045, 23.956], [4.268, 2.833, 21.851], [0.846, 4.485, 25.484], [2.589, 1.629, 23.47], [5.992, 7.956, 19.682], [2.596, 6.88, 23.47], [9.592, 1.629, 23.471], [2.541, 1.416, 21.378], [4.346, 9.736, 25.478], [6.093, 1.63, 23.47], [-0.039, 7.282, 18.015], [2.372, 10.597, 19.821], [0.843, 1.677, 25.429], [6.098, 6.88, 23.467], [6.099, 4.158, 23.667], [2.595, 10.883, 25.055], [9.979, 2.72, 19.644], [7.291, 7.787, 15.378], [7.684, 11.262, 16.321], [1.562, 6.707, 14.252], [7.851, 4.068, 18.706], [2.223, 3.713, 17.094], [7.604, 10.337, 17.873], [8.86, 8.932, 13.683], [4.993, 8.576, 15.946], [7.856, 8.103, 21.754], [3.904, 5.623, 15.87], [9.312, 10.418, 20.232], [1.83, 6.57, 17.333], [7.382, 2.52, 16.491], [2.112, 11.272, 17.49], [2.617, 8.086, 19.917], [6.14, 4.49, 14.835], [3.073, 5.213, 17.39], [7.54, 5.464, 16.578], [9.777, 6.991, 16.143]]}, "run_times": ["melt and quench of 2 cells with the learned potential PET-MAD, 64 runs (164 atoms): 1,806 to 5,911 s each on 4 vCPUs (AMD EPYC, Intel Xeon).", "r²SCAN relaxation, 127 runs (164 atoms): 127 to 850 s each on 16 vCPUs (AMD EPYC, Intel Xeon).", "HSE06 single point, 4 runs (164 atoms): 457 to 719 s each on 16 vCPUs (AMD EPYC)."]}